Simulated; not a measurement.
{"formula": "Cs3Ag2SrBr9", "space_group": "P-3m1", "property": "optical response and colour of a metal", "method": {"name": "r²SCAN+rVV10", "program": "dft", "known_error": "In our tests on 21 metals, its reflectance near 633 nm missed the measured one by 4 percentage points in the median, but by 19 to 28 in copper, TiN and AuAl₂, and in an earlier test by 38 in VN."}, "notes": ["The spectrum is that of independent particles, without local fields or spin–orbit coupling. The free electrons' damping isn't calculated, but taken as 0.1 eV. The transitions between bands are smeared by 0.1 eV, and their lifetimes, which would smooth peaks and dips, are left out.", "A reflectance is a flat surface's at normal incidence, and the colour is that of its mirror reflection in daylight. They and ε are means over polarisations. The film is free-standing and has that mean ε, and the sunlight is AM1.5G. The sphere is far smaller than the wavelength, and a value for a range is a mean over photon energy. The dip is the lowest clear local minimum from 390 to 750 nm, and its place is only rough.", "The lowest plasmon is taken as the first energy at which ε₁ rises through zero with an ε₂ under 2, or under 5 if that zero is sharp. The strongest peak of energy loss can lie far higher."], "caution": "The crystal's structure or ground state is in some doubt; see the notes after the results.", "values": {"unscreened_plasma_energy_of_free_electrons_eV": 0.97, "least_unscreened_plasma_energy_over_polarisations_eV": 0.66, "polarisation_of_plasmon_and_onset": "across c", "lowest_plasmon_eV": 1.39, "interband_onset_eV": null, "width_of_clear_window_above_plasmon_eV": 0.0, "reflectance_percent": {"450 nm": 4, "550 nm": 3, "633 nm": 23, "650 nm": 21}, "permittivity_at_633_nm": {"ε1": 0.19, "ε2": 3.0}, "dip_in_reflectance": {"wavelength_nm": 530, "reflectance_percent": 0}, "interband_ε2": {"0.5 eV": 21, "0.75 eV": 11, "1 eV": 4.9, "1.25 eV": 1.4, "1.5 eV": 1.5, "2 eV": 2.5, "3 eV": 0.05, "5 eV": 0.54}, "colour_CIELAB": {"L*": 36, "a*": 37, "b*": 23, "C*": 44}, "sunlight_absorbed_by_an_opaque_piece_percent": 77, "daylight_through_a_10_nm_film_percent": 93, "width_of_hyperbolic_range_eV": 0.0, "absorption_of_a_small_sphere_in_water_um2_per_um3": {"400 to 700 nm": 7.2, "700 to 1350 nm": 19}, "mean_interband_ε2_from_800_to_2500_nm": 6.6}, "structure": {"cell": {"a": 7.813, "c": 9.681}, "sites": [["Cs", "1a", 0, 0, 0], ["Cs", "2d", "1/3", "2/3", 0.3304], ["Ag", "2d", "1/3", "2/3", 0.8492], ["Sr", "1b", 0, 0, 0.5], ["Br", "3e", 0.5, 0, 0], ["Br", "6i", 0.1733, 0.8267, 0.6823]], "relaxed_in": "r²SCAN+rVV10", "starting_structure": "a calculated one from the Alexandria database"}, "ground_state": {"method": "r²SCAN+rVV10", "program": "dft", "energy_above_hull_meV_per_atom": 56, "magnetic_order": "none"}, "notes_on_the_results": {"notes": ["The free electrons' plasma energy is 0.97 eV (1.1 across c and 0.7 along c). The plasmon is given for light polarised across c, where the crystal conducts best. That polarisation's ε₁ first rises through zero at 0.13 eV, but with an ε₂ of 61 that is too damped to count as a plasmon. The lowest zero that is sharp, or has little loss, is the plasmon at 1.39 eV. By axis, the lowest plasmons are: 1.39 eV (a zero at 0.13 eV is too damped) across c and 2.22 eV (a zero at 0.18 eV is too damped) along c.", "Up to 8 eV, the mean ε₂ of the transitions between bands has a local peak of 3.2 at 1.8 eV. For light polarised across c, the ε₂ of the transitions between bands is already over 1 at 0.3 eV, the lowest energy that is looked at, so no onset is given. But it falls under 1 higher up. Counting only energies below 5 eV, it stays there longest from 2.07 eV, and that stretch ends at 5.91 eV. It is over 1 at the plasmon, so no clear window, in which it would stay under 1, opens there.", "At 633 nm, depending on the polarisation, it reflects 20% across c and 28% along c, a contrast of 8 points.", "Between 0.5 and 5 eV, a small sphere of it in water absorbs with its most prominent peak at 1.16 eV, where its cross-section for each volume is 52 μm² per μm³ and ε is −3.0 + 1.7i for the polarisation that absorbs most. The sphere's plasmon needs ε₁ near −3.5 and a small ε₂.", "From 0.42 eV to 0.88 eV, ε₁ is negative for one polarisation and positive for another, and that is the widest of several such stretches. But to count as hyperbolic it has to be larger in size than ε₂ in both, and no such range is 0.05 eV wide. Within that stretch it comes nearest at 0.64 eV, where ε is −11 + 13i across c and 11 + 7.2i along c.", "The remaining notes are on the crystal's structure and ground state.", "The ground state's Fermi level lies about 0.2 eV below a gap of about 3.2 eV, with 2 holes between them for every 15 atoms.", "By the formula's charges, there are holes on its Ag or its anions, which r²SCAN+rVV10 may spread too far. So the real crystal may have moments or a gap, as most other salts with such holes do in our calculations."]}, "run_times": {"this_property": ["r²SCAN+rVV10 single point with independent-particle optics (15 atoms, 144 k-points, 211 bands, k·p interpolation between the k-points): 53 s on 16 vCPUs (Intel Xeon)."]}}